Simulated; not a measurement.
{"formula": "NaAs", "space_group": "P2_12_12_1", "property": "infrared spectrum", "method": {"name": "r²SCAN, from the harmonic vibrations at Γ and the Born charges", "program": "dft", "known_error": "In our tests of r²SCAN on 200 measured infrared and Raman lines of 41 crystals, half of the frequencies were within 1.6% and nine in ten within 7%, soft ones worst, but no intensity was compared with a measurement."}, "notes": ["By symmetry, the optical modes are 12A, seen in Raman spectra alone; and 11B1 + 11B2 + 11B3, seen in both Raman and infrared spectra.", "Only a few kinds of bond are examined in naming a mode's motion, so it may also stretch others.", "The lines are at their harmonic, transverse frequencies. Stability away from Γ wasn't calculated. Intensities are areas, averaged over directions and for a mole of the formula as it's written. A relative one has the largest as 100, and is null where symmetry forbids the line. Brackets give the direction of the field that is absorbed. Only the main shares of the kinetic energy are given."], "values": {"infrared_active_lines": 33, "strongest_line_cm-1": 165, "its_intensity_km_per_mol": 55.9, "total_intensity_km_per_mol": 237, "highest_polar_longitudinal_frequency_cm-1": 230, "lines": [{"frequency_cm-1": 32, "symmetry": "B1 (∥ c)", "relative_intensity": 1, "raman_active": true, "kinetic_energy": "As 80%, Na 20%"}, {"frequency_cm-1": 47, "symmetry": "A", "relative_intensity": null, "raman_active": true, "kinetic_energy": "As 85%, Na 15%"}, {"frequency_cm-1": 52, "symmetry": "A", "relative_intensity": null, "raman_active": true, "kinetic_energy": "Na 51%, As 49%"}, {"frequency_cm-1": 61, "symmetry": "B2 (∥ b)", "relative_intensity": 31, "raman_active": true, "kinetic_energy": "Na 71%, As 29%"}, {"frequency_cm-1": 62, "symmetry": "A", "relative_intensity": null, "raman_active": true, "kinetic_energy": "Na 51%, As 49%"}, {"frequency_cm-1": 63, "symmetry": "B3 (∥ a)", "relative_intensity": 3, "raman_active": true, "kinetic_energy": "As 93%"}, {"frequency_cm-1": 89, "symmetry": "B3 (∥ a)", "relative_intensity": 11, "raman_active": true, "kinetic_energy": "Na 86%"}, {"frequency_cm-1": 89, "symmetry": "B2 (∥ b)", "relative_intensity": 7, "raman_active": true, "kinetic_energy": "As 81%, Na 19%"}, {"frequency_cm-1": 96, "symmetry": "B1 (∥ c)", "relative_intensity": 3, "raman_active": true, "kinetic_energy": "Na 55%, As 45%"}, {"frequency_cm-1": 101, "symmetry": "A", "relative_intensity": null, "raman_active": true, "kinetic_energy": "As 58%, Na 42%"}, {"frequency_cm-1": 106, "symmetry": "B1 (∥ c)", "relative_intensity": 10, "raman_active": true, "kinetic_energy": "Na 62%, As 38%"}, {"frequency_cm-1": 106, "symmetry": "B3 (∥ a)", "relative_intensity": 5, "raman_active": true, "kinetic_energy": "As 82%, Na 18%"}, {"frequency_cm-1": 107, "symmetry": "A", "relative_intensity": null, "raman_active": true, "kinetic_energy": "As 58%, Na 42%"}, {"frequency_cm-1": 110, "symmetry": "B2 (∥ b)", "relative_intensity": 0, "raman_active": true, "kinetic_energy": "As 61%, Na 39%"}, {"frequency_cm-1": 115, "symmetry": "B1 (∥ c)", "relative_intensity": 8, "raman_active": true, "kinetic_energy": "As 70%, Na 30%"}, {"frequency_cm-1": 117, "symmetry": "B2 (∥ b)", "relative_intensity": 3, "raman_active": true, "kinetic_energy": "As 75%, Na 25%"}, {"frequency_cm-1": 129, "symmetry": "B2 (∥ b)", "relative_intensity": 0, "raman_active": true, "kinetic_energy": "Na 94%"}, {"frequency_cm-1": 131, "symmetry": "B3 (∥ a)", "relative_intensity": 4, "raman_active": true, "kinetic_energy": "Na 85%"}, {"frequency_cm-1": 133, "symmetry": "A", "relative_intensity": null, "raman_active": true, "kinetic_energy": "Na 85%, As 15%"}, {"frequency_cm-1": 135, "symmetry": "B1 (∥ c)", "relative_intensity": 52, "raman_active": true, "kinetic_energy": "Na 80%, As 20%"}, {"frequency_cm-1": 142, "symmetry": "A", "relative_intensity": null, "raman_active": true, "kinetic_energy": "Na 62%, As 38%"}, {"frequency_cm-1": 143, "symmetry": "B1 (∥ c)", "relative_intensity": 4, "raman_active": true, "kinetic_energy": "Na 87%"}, {"frequency_cm-1": 143, "symmetry": "B3 (∥ a)", "relative_intensity": 2, "raman_active": true, "kinetic_energy": "As 84%, Na 16%"}, {"frequency_cm-1": 150, "symmetry": "B3 (∥ a)", "relative_intensity": 17, "raman_active": true, "kinetic_energy": "Na 90%"}, {"frequency_cm-1": 151, "symmetry": "B2 (∥ b)", "relative_intensity": 64, "raman_active": true, "kinetic_energy": "Na 83%, As 17%"}, {"frequency_cm-1": 152, "symmetry": "A", "relative_intensity": null, "raman_active": true, "kinetic_energy": "Na 81%, As 19%"}, {"frequency_cm-1": 158, "symmetry": "B3 (∥ a)", "relative_intensity": 0, "raman_active": true, "kinetic_energy": "Na 86%"}, {"frequency_cm-1": 158, "symmetry": "B2 (∥ b)", "relative_intensity": 9, "raman_active": true, "kinetic_energy": "Na 79%, As 21%"}, {"frequency_cm-1": 165, "symmetry": "B1 (∥ c)", "relative_intensity": 0, "raman_active": true, "kinetic_energy": "Na 78%, As 22%"}, {"frequency_cm-1": 165, "symmetry": "B3 (∥ a)", "relative_intensity": 100, "raman_active": true, "kinetic_energy": "Na 74%, As 26%"}, {"frequency_cm-1": 173, "symmetry": "A", "relative_intensity": null, "raman_active": true, "kinetic_energy": "Na 64%, As 36%"}, {"frequency_cm-1": 175, "symmetry": "B2 (∥ b)", "relative_intensity": 2, "raman_active": true, "kinetic_energy": "Na 73%, As 27%"}, {"frequency_cm-1": 177, "symmetry": "B1 (∥ c)", "relative_intensity": 0, "raman_active": true, "kinetic_energy": "Na 70%, As 30%"}, {"frequency_cm-1": 183, "symmetry": "A", "relative_intensity": null, "raman_active": true, "kinetic_energy": "Na 65%, As 35%"}, {"frequency_cm-1": 184, "symmetry": "B2 (∥ b)", "relative_intensity": 5, "raman_active": true, "kinetic_energy": "Na 70%, As 30%"}, {"frequency_cm-1": 189, "symmetry": "B3 (∥ a)", "relative_intensity": 0, "raman_active": true, "kinetic_energy": "Na 76%, As 24%"}, {"frequency_cm-1": 192, "symmetry": "B1 (∥ c)", "relative_intensity": 59, "raman_active": true, "kinetic_energy": "Na 71%, As 29%"}, {"frequency_cm-1": 207, "symmetry": "B3 (∥ a)", "relative_intensity": 0, "raman_active": true, "kinetic_energy": "As 79%, Na 21%", "motion": "stretches As–As"}, {"frequency_cm-1": 217, "symmetry": "A", "relative_intensity": null, "raman_active": true, "kinetic_energy": "As 76%, Na 24%", "motion": "stretches As–As"}, {"frequency_cm-1": 220, "symmetry": "B2 (∥ b)", "relative_intensity": 9, "raman_active": true, "kinetic_energy": "As 83%, Na 17%", "motion": "stretches As–As"}, {"frequency_cm-1": 223, "symmetry": "A", "relative_intensity": null, "raman_active": true, "kinetic_energy": "As 81%, Na 19%", "motion": "stretches As–As"}, {"frequency_cm-1": 225, "symmetry": "B1 (∥ c)", "relative_intensity": 4, "raman_active": true, "kinetic_energy": "As 84%, Na 16%", "motion": "stretches As–As"}, {"frequency_cm-1": 225, "symmetry": "B3 (∥ a)", "relative_intensity": 0, "raman_active": true, "kinetic_energy": "As 83%, Na 17%", "motion": "stretches As–As"}, {"frequency_cm-1": 228, "symmetry": "B2 (∥ b)", "relative_intensity": 8, "raman_active": true, "kinetic_energy": "As 93%", "motion": "stretches As–As"}, {"frequency_cm-1": 228, "symmetry": "B1 (∥ c)", "relative_intensity": 0, "raman_active": true, "kinetic_energy": "As 92%", "motion": "stretches As–As"}]}, "structure": {"cell": {"a": 5.906, "b": 6.24, "c": 10.468}, "sites": [["Na", "4a", 0.1133, 0.1003, 0.4225], ["Na", "4a", 0.1534, 0.3386, 0.7937], ["As", "4a", 0.1153, 0.5379, 0.5392], ["As", "4a", 0.1536, 0.1699, 0.1268]], "relaxed_in": "r²SCAN", "starting_structure": "a calculated one from the Materials Project"}, "ground_state": {"method": "r²SCAN", "program": "dft", "energy_above_hull_meV_per_atom": 0, "magnetic_order": "none"}, "notes_on_the_results": {"notes": ["The Born charges, as means over directions and each element's atoms, are 1.16 for Na and −1.16 for As. A line's dipole needn't follow from the mean Born charges, since their principal values run from 0.83 to 1.39 for Na and from −1.55 to −0.52 for As.", "The remaining notes are on the crystal's structure and ground state.", "At its size, the gap in r²SCAN is typically 20 to 40% too narrow, by our tests, and can be under half the real one."]}, "run_times": {"this_property": ["r²SCAN DFPT Γ-point phonons, permittivity and Born charges with their ground state (16 atoms, 72 k-points, further k-points of its own for the field's response): 2.8 min on 16 vCPUs (Intel Xeon)."]}}